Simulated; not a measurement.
{"property": "adsorption energy", "adsorbate": "SiMe3Cl", "adsorbate_name": "chlorotrimethylsilane", "adsorbate_formula": "C3H9ClSi", "surface": "TiN(111), with a full layer of NH in the places of the next N", "series": ["Adsorption of trimethylsilyl compounds, Me3SiX, on TiN(111), with a full layer of NH in the places of the next N, changing the group X", "Adsorption of the methylchlorosilanes on TiN(111), with a full layer of NH in the places of the next N, changing the number of Cl", "Adsorption of SiMe3Cl on NHx-ended nitrides, changing the nitride", "Adsorption of SiMe3Cl on TiN(111), changing how the surface is ended"], "definition": "The energy of the slab with one adsorbate, less those of the relaxed clean slab and the free adsorbate, so that a negative one means binding. It has no zero-point, thermal or spin–orbit term.", "method": "Plane-wave PAW DFT, with a dipole correction and Gaussian smearing of 0.2 eV, extrapolated to none. r²SCAN+rVV10 relaxed the slabs at a cutoff of 570 eV with a shifted 2×2 mesh, and their energies are single points with a shifted 3×3 mesh. rev-vdW-DF2 and vdW-DF2 each relaxed the lowest structure and its references again, with no search of its own (so a looser form may be lower in it) and with the slab scaled to its own lattice, at 510 eV (570 for vdW-DF2). The free adsorbate is in a box, at Γ with 0.01 eV of smearing, relaxed from a conformer that the learned potential OrbMol chose. The DFT code's cutoffs are the middle of a smooth edge, and its single points have its search for lower electronic states. The slab's runs have no spin.", "slab": "The slab was cut from the bulk crystal, with 7 atomic layers, of which 4 are Ti. The lowest 3 are held at the bulk's places. A held layer of O covers its back. Its cell has 48 Ti, 48 N, 12 H and 12 O, and one adsorbate on one side, which is 1.08 per nm².", "search": "The learned potential PET-MAD with D3 and another learned potential proposed poses from 240 starts and 48 further moves. DFT took a few steps in 10 trials, and went on to relax 4. The search was for the whole molecule, and didn't look for its reactions, whose products may lie much lower. Starts were put in contact, so a barrier may lie between the gas and a structure here.", "known_errors": "This sort of face wasn't checked against measurements. On others r²SCAN+rVV10 mostly bound small adsorbates too strongly, with mean errors of 23% for atoms, radicals and CO on bare metals, 31% for other molecules there and 41% on bare conducting compounds. Against the RPA on its own structures, on Cu, Ru, Mo and TiN, r²SCAN+rVV10 bound molecules more strongly by 0.42 eV on average (44%, in 38 cases), and atoms and radicals by 0.45 eV (12%, in 17). rev-vdW-DF2 did so by 21% and 13%. In 70 random cases, two searches that were at least as thorough as this one differed by over 0.05 eV in five (by up to 1.2 eV, or about 50%), and in a sixth only one of them found a minimum with the molecule whole. So a lower structure is missed in a few per cent or more. In 25 cases, 1.3 to 2 times the area moved the energy by 0.02 eV on average (1%), and 0.19 at most. On ten metallic faces two more held layers moved CO's and O's energies by 0.06 eV on average (2%), and by 0.13 at most.", "notes": ["The full, ordered layer is an idealised ending."], "adsorption_energy_eV": {"r²SCAN+rVV10": -0.48, "rev-vdW-DF2": -0.42, "vdW-DF2": -0.44}, "agreement": "The 3 functionals agree on the sign. They span 0.06 eV, or 12% of r²SCAN+rVV10's value.", "in_r²SCAN+rVV10": {"geometry": {"about": "A bond here is a distance within 0.4 Å of the sum of two covalent radii, or 0.3 Å with H.", "binding": "No atom of it is within bonding distance of the surface, and it has no ordinary hydrogen bond.", "pair_that_comes_nearest_to_a_bond_ang": {"adsorbate H to surface H": 2.1}, "height_of_its_lowest_C_over_the_outermost_N_ang": 3.22, "its_most_changed_bonds_free_and_adsorbed_ang": {"Si–Cl": [[2.081, 2.094]]}, "largest_move_in_the_slab_but_for_H_ang": {"Ti": 0.02}, "shortest_distance_to_its_periodic_images_ang": 6.13}, "parts_of_the_energy_eV": {"straining_the_slab": 0.03, "straining_the_adsorbate": 0.0, "between_its_periodic_images_without_the_slab": -0.01, "joining_the_two_in_those_shapes": -0.5}, "rVV10's_term_within_the_whole_eV": -0.35, "bader_charges_e": {"net_on_the_adsorbate's_atoms": -0.01}, "dipole_of_the_free_adsorbate_debye": 2.26, "work_function_clean_and_covered_eV": [2.49, 2.34], "other_relaxed_structures": [{"binding": "No atom of it is within bonding distance of the surface, and it has no ordinary hydrogen bond.", "energy_from_the_same_zero_eV": -0.45}], "structure": {"about": "In Å, from the slab's nearest atom, with z along the outward normal.", "cell_ang": [[10.347, 0.0, 0.0], [-5.174, 8.961, 0.0], [0.0, 0.0, 31.0]], "adsorbate": ["Si 3.45 0.13 2.92", "C 3.43 0.16 4.78", "H 2.91 1.05 5.13", "H 2.91 -0.71 5.18", "H 4.44 0.17 5.18", "C 1.74 0.02 2.21", "H 1.17 0.92 2.45", "H 1.77 -0.07 1.12", "H 1.20 -0.84 2.61", "C 4.41 1.56 2.22", "H 4.47 1.49 1.13", "H 3.91 2.50 2.46", "H 5.42 1.60 2.62", "Cl 4.46 -1.62 2.36"], "nearest_atoms_of_the_slab": ["H 0.00 0.00 0.00", "H 5.30 3.06 0.00", "H 2.76 -1.61 0.00", "H 5.32 -0.13 0.00", "H 2.62 1.57 0.00", "N 2.69 -1.49 -1.00", "N 5.27 0.00 -1.00", "N 0.09 0.01 -1.01", "N 5.27 3.00 -1.01", "N 2.68 1.50 -1.01", "H 5.25 -2.97 0.00", "H 0.07 3.00 0.01", "H 2.67 4.49 0.01", "H 0.09 -2.99 0.01", "H 7.84 1.48 0.01", "Ti 0.96 -1.48 -2.07", "Ti 6.12 1.50 -2.07", "Ti 3.54 0.01 -2.06", "Ti 0.95 1.50 -2.08", "Ti 3.55 3.00 -2.08", "N 5.27 -2.98 -1.01"]}}, "as_the_other_functionals_relaxed_it": {"rev-vdW-DF2": {"lattice_longer_by_percent": 0.1, "distance_from_its_Cl_to_H_ang": 2.82}, "vdW-DF2": {"lattice_longer_by_percent": 2.5, "distance_from_its_Cl_to_H_ang": 2.92}}, "orbital_levels_from_the_vacuum_eV": {"about": "An empty level within 1.2 eV of the vacuum is left out.", "r²SCAN+rVV10": {"free_adsorbate": {"highest_filled": -7.3}}}, "runs_below": "They are those on the slab with its adsorbate, and any that ran out of memory. The references' had like inputs, and are left out with their warnings. The first steps were stopped after six on purpose, which the DFT code can call a failure.", "run_times": ["relaxations with a learned potential, and not DFT (134 atoms): 24 s on one shared H100.", "search for poses with the learned potential PET-MAD-S 1.6.0 and D3 (134 atoms): 2,196 s on 16 vCPUs (AMD EPYC).", "r²SCAN+rVV10 first steps from several poses in the DFT code, 3 runs (134 atoms): 546 to 1,375 s each on 8 vCPUs (AMD EPYC).", "r²SCAN+rVV10 relaxation, 2 runs (134 atoms): 129 to 131 s each on 8 vCPUs (AMD EPYC).", "run in the DFT code that needed more memory, 2 runs: 398 to 785 s each on 8 vCPUs (AMD EPYC).", "r²SCAN+rVV10 single point (134 atoms): 521 s on 16 vCPUs (AMD EPYC).", "r²SCAN+rVV10 single point, 3 runs (134 atoms): 788 to 956 s each on 8 vCPUs (AMD EPYC).", "rev-vdW-DF2 relaxation (134 atoms): 246 s on 8 vCPUs (AMD EPYC).", "rev-vdW-DF2 single point (134 atoms): 151 s on 8 vCPUs (AMD EPYC).", "vdW-DF2 relaxation (134 atoms): 813 s on 8 vCPUs (AMD EPYC).", "vdW-DF2 single point (134 atoms): 99 s on 16 vCPUs (AMD EPYC)."]}